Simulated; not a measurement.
{"formula": "C14H14CdO8", "space_group": "P-1", "property": "relaxed structure and formation energy", "method": {"name": "r²SCAN+rVV10", "program": "dft", "known_error": "On molecular and organic crystals with hydrogen in our tests, none with a Hubbard U, it put 14 formation energies 0.1 eV per atom below their measured enthalpies, and made volumes 5% too small, on average. Its competing phases and elements may have used any of our builds. Put on one zero, their energies agreed within 0.13 meV per atom in nine of ten, but about one magnetic run in fifty ended in another state."}, "notes": ["The hull is built from a list of measured and predicted phases of these elements, in the same method. Most of those were relaxed by a learned potential and then loosely by DFT, which in a few left the potential's cell as it was.", "The formation energy leaves out zero-point energy, which matters with so much hydrogen.", "An organic compound can lie far above the hull and still keep, since its bonds change only over high barriers.", "The groups are judged by their atoms' distances, and leave out bonds to metals.", "A label such as H1 counts that element's sites, in the structure's order.", "The formation energy is relative to hcp Cd, H₂ molecules, graphite and O₂ molecules.", "Our list of phases has no other structure of this formula, so none was compared.", "The gap in r²SCAN+rVV10 is typically 20 to 30% too narrow, by our tests."], "values": {"formation_energy_eV_per_atom": -0.507, "energy_above_hull_meV_per_atom": 173, "cohesive_energy_eV_per_atom": 4.96, "band_gap_eV": 3.18, "gap_is_direct": false, "least_direct_gap_eV": 3.22, "density_g_per_cm3": 2.07, "volume_Å3_per_atom": 9.15, "magnetic_order": "none", "covalent_groups_of_non_metals_per_formula_unit": {"C14H10O6": 1, "H2O": 2}, "dimensions_of_bonding": 1, "is_polar": false, "nearest_neighbours_Å": {"H–O": 0.97, "H–C": 1.08, "C–O": 1.24, "C–C": 1.37, "Cd–O": 2.28}, "neighbours": {"Cd": "7 O at 2.28 to 2.52 Å", "H1, H2, H3, H5, H6, H9, H11, H12, H13 and H14": "1 C at 1.08 to 1.10 Å", "H4 and H7": "1 O at 0.97 to 0.98 Å, facing 1 O at 1.85 to 1.90 Å (O–H···O 145 to 149°)", "H8 and H10": "1 O at 0.98 to 0.99 Å, facing 1 O at 1.71 to 1.74 Å (O–H···O 158 to 166°)", "C1, C2, C3, C5, C13 and C14": "1 H at 1.08 Å and 2 C at 1.37 to 1.42 Å (C–C–C 119 to 122°)", "C4 and C11": "3 C at 1.41 to 1.42 Å", "C6 and C7": "2 O at 1.24 to 1.28 Å (122° apart) and 1 C at 1.50 to 1.51 Å", "C8 and C9": "2 H at 1.09 to 1.10 Å (108 to 109° apart), 1 O at 1.41 to 1.42 Å and 1 C at 1.50 to 1.51 Å (O–C–C 109 to 111°)", "C10 and C12": "1 O at 1.36 to 1.37 Å and 2 C at 1.38 to 1.41 Å", "O1, O5 and O6": "1 C at 1.24 to 1.26 Å and 1 Cd at 2.28 to 2.52 Å (C–O–Cd 86 to 97°)", "O2": "1 C at 1.28 Å and 2 Cd at 2.32 and 2.34 Å", "O3 and O4": "2 H at 0.97 to 0.99 Å (105 to 110° apart) and 1 Cd at 2.31 Å", "O7 and O8": "2 C at 1.36 to 1.42 Å (116 to 119° apart)"}, "shortest_distances_of_other_pairs_Å": {"Cd–C": 2.74, "Cd–Cd": 3.59}, "lowest_mixture_of_other_formulas": [{"formula": "H2O", "space_group": "R-3", "share_of_atoms": 0.486, "formation_energy_eV_per_atom": -1.067, "structure_is_from": "the Materials Project"}, {"formula": "C", "share_of_atoms": 0.378}, {"formula": "Cd(OH)2", "space_group": "Cm", "share_of_atoms": 0.135, "formation_energy_eV_per_atom": -1.19, "structure_is_from": "the Materials Project"}], "energy_above_that_mixture_meV_per_atom": 173}, "structure": {"cell": {"a": 6.884, "b": 8.092, "c": 12.956, "alpha": 90.99, "beta": 83.46, "gamma": 71}, "sites": [["Cd", "2i", 0.1218, 0.2712, 0.0175], ["H", "2i", 0.0569, 0.8345, 0.4541], ["H", "2i", 0.0811, 0.6733, 0.6142], ["H", "2i", 0.077, 0.4704, 0.2483], ["H", "2i", 0.1457, -0.0034, 0.8699], ["H", "2i", 0.136, 0.0419, 0.6929], ["H", "2i", 0.2107, -0.0008, 0.3385], ["H", "2i", 0.3088, 0.6737, 0.0585], ["H", "2i", 0.3827, -0.0317, 0.8863], ["H", "2i", 0.2618, 0.6692, 0.7817], ["H", "2i", 0.2215, 0.8387, 0.9964], ["H", "2i", 0.3102, 0.4688, 0.7091], ["H", "2i", 0.3062, 0.8151, 0.2468], ["H", "2i", 0.3713, 0.7706, 0.4276], ["H", "2i", 0.3842, 0.6315, 0.5936], ["C", "2i", 0.0703, 0.3382, 0.3903], ["C", "2i", 0.0931, 0.1789, 0.5523], ["C", "2i", 0.1565, 0.4167, 0.3139], ["C", "2i", 0.1762, 0.266, 0.4746], ["C", "2i", 0.1983, 0.1107, 0.6336], ["C", "2i", 0.232, 0.0642, 0.1806], ["C", "2i", 0.2884, 0.4449, 0.8703], ["C", "2i", 0.3122, 0.9459, 0.266], ["C", "2i", 0.3523, 0.5294, 0.7758], ["C", "2i", 0.3574, 0.4241, 0.3182], ["C", "2i", 0.3751, 0.2806, 0.481], ["C", "2i", 0.3938, 0.129, 0.6409], ["C", "2i", 0.4638, 0.3602, 0.4008], ["C", "2i", 0.4805, 0.2129, 0.5666], ["O", "2i", 0.0442, 0.1019, 0.1687], ["O", "2i", 0.093, 0.4719, 0.8891], ["O", "2i", 0.1838, 0.7451, 0.0316], ["O", "2i", 0.2372, 0.0087, 0.9196], ["O", "2i", 0.3545, 0.1222, 0.1239], ["O", "2i", 0.4143, 0.3491, 0.9235], ["O", "2i", 0.4326, 0.4973, 0.2353], ["O", "2i", 0.4827, 0.0587, 0.7254]], "relaxed_in": "r²SCAN+rVV10", "before_relaxation": {"source": "a measured one from the Crystallography Open Database", "space_group": "P-1", "cell": {"a": 6.96, "b": 8.247, "c": 13.25, "alpha": 87.77, "beta": 82.87, "gamma": 69.44}, "sites": [["Cd", "2i", 0.1184, 0.2667, 0.0153], ["H", "2i", 0.0285, 0.8162, 0.4502], ["H", "2i", 0.0484, 0.6583, 0.6157], ["H", "2i", 0.0947, 0.4744, 0.2591], ["H", "2i", 0.1119, 0.0236, 0.9137], ["H", "2i", 0.1463, 0.0658, 0.6846], ["H", "2i", 0.2198, 0.0005, 0.3311], ["H", "2i", 0.2238, 0.7038, 0.0855], ["H", "2i", 0.2624, 0.0199, 0.8551], ["H", "2i", 0.2691, 0.6554, 0.7829], ["H", "2i", 0.2703, 0.6444, 0.9939], ["H", "2i", 0.308, 0.4894, 0.7178], ["H", "2i", 0.3086, 0.8362, 0.26], ["H", "2i", 0.384, 0.7846, 0.4321], ["H", "2i", 0.3974, 0.6389, 0.6002], ["C", "2i", 0.0821, 0.3459, 0.3885], ["C", "2i", 0.1015, 0.1902, 0.5525], ["C", "2i", 0.168, 0.4226, 0.3129], ["C", "2i", 0.1847, 0.2718, 0.4738], ["C", "2i", 0.2049, 0.1198, 0.6331], ["C", "2i", 0.2305, 0.0637, 0.1795], ["C", "2i", 0.2839, 0.4433, 0.8702], ["C", "2i", 0.3091, 0.9522, 0.2693], ["C", "2i", 0.3441, 0.5318, 0.7773], ["C", "2i", 0.3666, 0.4236, 0.3163], ["C", "2i", 0.3816, 0.2801, 0.4782], ["C", "2i", 0.3995, 0.1291, 0.6379], ["C", "2i", 0.4716, 0.3565, 0.3976], ["C", "2i", 0.4869, 0.2084, 0.5631], ["O", "2i", 0.047, 0.0946, 0.1662], ["O", "2i", 0.0871, 0.48, 0.8929], ["O", "2i", 0.1919, 0.7354, 0.0262], ["O", "2i", 0.2352, 0.0158, 0.9193], ["O", "2i", 0.3482, 0.1225, 0.1235], ["O", "2i", 0.4091, 0.3358, 0.9185], ["O", "2i", 0.4416, 0.5001, 0.2337], ["O", "2i", 0.4886, 0.0544, 0.7225]]}}, "measured": ["The calculation began from the structure of COD 7238155 (Ji et al., CrystEngComm, 2010, doi:10.1039/b926324a)."], "notes_on_the_results": {"notes": ["DFT reaches this structure both by itself and after a learned potential has taken the relaxation's first steps. No distortion of lower symmetry was looked for, except any that an order of spins or orbitals brings, so the crystal may be unstable against one.", "Through its 7 O, Cd shares an edge with 1 Cd. That count leaves out C.", "The strongest bonds, judged by their lengths, form chains, and the shortest contact between those is H–O at 1.71 Å. Between atoms other than H it is O–O at 2.65 Å.", "No moments survive from a start with parallel spins.", "The band gap is indirect, from a point near k = (0.19, 0.36, 0.47) to Γ. The least direct gap lies at a point near k = (0.12, 0.19, 0.03). Here k is in the reciprocal axes of the conventional cell."]}, "run_times": {"relaxation_and_ground_state": ["The learned potential PET-MAD, first guess at the structure, which DFT may not use (74 atoms): 47 s on 4 vCPUs (Intel Xeon).", "r²SCAN+rVV10 single point, 2 runs (74 atoms, 18 k-points, spin-polarised): 18 to 21 s each on 16 vCPUs (AMD EPYC).", "r²SCAN+rVV10 relaxation, 5 runs (74 atoms): from 14 s (18 k-points, 2 steps) to 66 s (18 k-points, 15 steps) on 16 vCPUs (AMD EPYC), summing to 3.0 min.", "r²SCAN+rVV10 single point with band energies, 3 runs (74 atoms, 18 k-points): from 17 s (bands at 15 k-points) to 44 s (bands at 95 k-points) on 16 vCPUs (AMD EPYC), summing to 89 s.", "Together these used 86 vCPU-minutes."]}}